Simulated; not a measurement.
{"formula": "C3H5N7O2", "space_group": "Cc", "property": "band gap", "method": {"name": "HSE06, without phonons or spin–orbit coupling, but for the values that name the coupling", "program": "dft", "known_error": "In our tests on crystals of molecules or rare-gas atoms, HSE06's gap was 2 to 4.6 eV narrower than our G₀W₀'s and 3.8 narrower than one measured band gap, though 0.3 above one edge of absorption."}, "notes": ["Coordinates of k are in the reciprocal axes of the conventional cell."], "structure": {"cell": {"a": 3.542, "b": 25.042, "c": 7.291, "beta": 101.97}, "sites": [["C", "4a", 0, 0.1275, 0], ["C", "4a", 0.0697, 0.1624, 0.8545], ["C", "4a", 0.1497, 0.2328, 0.7172], ["H", "4a", 0.1668, 0.4295, 0.9575], ["H", "4a", 0.1895, 0.2733, 0.673], ["H", "4a", 0.2657, 0.4605, 0.1696], ["H", "4a", 0.3756, 0.078, 0.6087], ["H", "4a", 0.395, 0.018, 0.4992], ["O", "4a", 0.1628, 0.0429, 0.8847], ["O", "4a", 0.215, 0.1931, 0.6062], ["N", "4a", 0.0497, 0.4488, 0.0584], ["N", "4a", 0.0546, 0.074, 0.0057], ["N", "4a", 0.0564, 0.2168, 0.8713], ["N", "4a", 0.1611, 0.1456, 0.6986], ["N", "4a", 0.3742, 0.4023, 0.7531], ["N", "4a", 0.3867, 0.3577, 0.6558], ["N", "4a", 0.4743, 0.4442, 0.665]], "relaxed_in": "r²SCAN+rVV10", "starting_structure": "a measured one from the Crystallography Open Database"}, "values": {"band_gap_eV": 4.16, "gap_type": "indirect", "valence_top_at": "zone-boundary point k = (0.5, 0.5, −0.5)", "conduction_bottom_at": "zone-boundary point k = (0, 1, 0)", "least_direct_gap_eV": 4.45, "least_direct_gap_at": "zone-boundary point k = (0.5, 0.5, −0.5)", "band_gap_with_spin_orbit_eV": 4.16}, "ground_state": {"method": "r²SCAN+rVV10", "program": "dft", "energy_above_hull_meV_per_atom": 392, "band_gap_eV": 3.23, "magnetic_order": "none"}, "notes_on_the_results": {"notes": ["Spin–orbit coupling doesn't change the gap in r²SCAN on this structure, and so is taken not to change HSE06's."]}, "run_times": {"this_property": ["HSE06 single point with band energies (34 atoms, 36 k-points, bands at 3 k-points): 42 s on 16 vCPUs (AMD EPYC).", "r²SCAN single point (34 atoms, 48 k-points): 16 s on 4 vCPUs (AMD EPYC).", "r²SCAN single point (34 atoms, 144 k-points): 15 s on 16 vCPUs (AMD EPYC).", "r²SCAN single point with band energies, 3 runs (34 atoms, 48 k-points): from 9 s (bands at 15 k-points) to 16 s (bands at 111 k-points) on 16 vCPUs (AMD EPYC), summing to 36 s.", "r²SCAN+SOC single point with band energies (34 atoms, 48 k-points, with a search for the band edges over many further k-points): 43 s on 16 vCPUs (AMD EPYC).", "Together these used 37 vCPU-minutes.", "Of these, the runs added for a study of the band edges with spin–orbit coupling (methods run: r²SCAN, r²SCAN+SOC) used 26 vCPU-minutes.", "A calculation may also rest on runs that weren't added for it."]}}